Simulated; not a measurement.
{"formula": "AlAsO4", "space_group": "P3_121", "property": "point defect", "of": {"defect": "Mo on As's site"}, "method": {"name": "r²SCAN supercell at one k-point, searched from several starting structures in PBEsol, corrected for its size, and set against HSE06's band edges", "program": "VASP 6.6.1, with our DFT code for the band edges and the permittivity, and pydefect 0.10.1 for the correction", "known_error": "Twenty donors' levels were 0.15 eV from measured ones on average, but the seven deeper than 0.1 eV were 0.4 off and the worst 1.4; formation energies were 0.5 eV off for Schottky and Frenkel pairs, nearly all in halides, and a like calculation of neutral oxygen vacancies was 0.8 eV off."}, "notes": ["Charges from +1 to −1 were calculated, in a supercell of 72 atoms whose images lie 10.1 Å apart. There, at one k-point, VASP relaxed nine defect structures with PBEsol, and then, with r²SCAN, the best at each charge that the defect held. A relaxation stops, often at its first step in the second functional, once it is predicted to gain under 4 meV more in the first or 8 meV in the second, and that gain is counted. One that runs out of steps may have up to 50 meV left. The size correction (after Kumagai and Oba) uses a static permittivity of 4.9 to 5.0 by axis.", "Where Mo has a partly filled d or f shell, its levels are less sure, since r²SCAN misplaces such a shell.", "The remaining notes are on the crystal's structure and ground state.", "The gap in r²SCAN is typically 20 to 30% too narrow, by our tests."], "caution": "Some of these results are doubtful; see the notes after them.", "structure": {"cell": {"a": 5.035, "c": 11.265}, "sites": [["Al", "3a", 0.4576, 0, "1/3"], ["As", "3b", 0.4557, 0, "5/6"], ["O", "6c", 0.1087, 0.7019, 0.2809], ["O", "6c", 0.1178, 0.7138, 0.7866]], "relaxed_in": "r²SCAN", "starting_structure": "a measured one from the Crystallography Open Database"}, "values": {"host_band_gap_eV": 6.28, "stable_charges": [1, 0], "transition_levels": [{"charges": "+1/0", "above_valence_band_eV": 4.33, "below_conduction_band_eV": 1.95}], "formation_energy_with_fermi_level_at_valence_band_top_eV": {"+1": -2.61, "0": 1.72, "-1": 8.07}, "formation_energy_with_fermi_level_in_mid_gap_eV": 0.53, "growth_for_these_energies": {"favours_the_defect": "most", "chemical_potentials_from_elements_at_0_K_eV": {"Mo": -3.7, "As": -0.82}, "in_equilibrium_with": ["solid AlAsO₃ from Alexandria", "solid Al₄As₂O₉ (structure by analogy)", "solid Al₂Mo₃O₁₂ from the Materials Project"]}, "unpaired_electrons": {"+1": 0, "0": 1}, "capture_of_a_carrier": {"charge_before": 0, "captures": "hole", "zero_phonon_line_eV": 4.33, "relaxation_energy_eV": 1.38, "mean_phonon_energy_meV": 89, "huang_rhys_factor": 15.5, "classical_barrier_to_nonradiative_capture_eV": 1.57, "emission_peak_if_radiative_eV": 2.95, "emission_width_at_300_K_eV": 0.85}}, "ground_state": {"method": "r²SCAN", "program": "our DFT code", "energy_above_hull_meV_per_atom": 0, "magnetic_order": "none"}, "notes_on_the_results": {"notes": ["Aligned by the mean electrostatic potential, HSE06's valence-band top lies 0.87 eV below r²SCAN's, and its conduction-band bottom 0.40 eV above r²SCAN's, whose gap is 5.01 eV with the supercell's settings. Unless it is said below, a deep level stays put while those edges move, so its depth changes by that edge's shift.", "No negative state was found to be stable in the gap (though the crossing (0/−1) lies only 0.06 eV inside the conduction band).", "At a charge of +1, it has 4 O at 1.77 Å, where As had 4 O at 1.67 Å. At a charge of 0, with one unpaired electron and 83% of the atoms' spin on one Mo, it has 4 O at 1.83 Å, where As had 4 O at 1.67 Å.", "At a charge of 0 the defect can capture a hole from the valence-band top, which frees 4.33 eV. The atoms then move, by 2.6 amu^½ Å in mass-weighted distance, and give 1.38 eV to phonons, so the emission peaks at 2.95 eV. Of that relaxation, 0.38 eV is the correction for the cell's size, mostly for the ions' polarisation beyond it. The motion and its forces are only those within the cell. By the forces that set off that motion, the phonons' mean energy is 89 meV, and so the Huang–Rhys factor is 16. That makes the band 0.83 eV wide at half its height in the cold, and 0.85 eV at 300 K. The two states' parabolas cross 1.6 eV up, which is the classical barrier to capture without light. Any error in HSE06's gap passes into these energies. Stiff modes rule the phonons' mean energy, so the Huang–Rhys factor is a lower bound. The hole is taken from its band's edge, though by this method it first traps itself in this crystal, by 0.84 eV, which would lower the zero-phonon line by as much. In our tests in GaN, this method's emission peaks were 0.15 to 0.9 eV too low.", "O₂ is taken as no richer than at 1000 K and 1 bar, and all else is at 0 K. With the Fermi level less than 2.61 eV above the valence-band top its energy is below zero, so it would form until it had pushed the Fermi level back.", "Only the nearest neighbours are listed, so longer bonds may be left out. HSE06 often makes so wide a gap too narrow, by a few tenths of an eV or, in the widest, by over 2 eV, so levels may lie further from one edge or both than is given, and one just inside the true gap may be missed. The edges' error also passes into the formation energies of charged states, and of those with a shallow or localised carrier."]}, "run_times": {"this_property": ["Our DFT code, r²SCAN single point (18 atoms, 50 k-points): 6 s on 4 vCPUs (Intel Xeon).", "Our DFT code, HSE06 single point with band energies (18 atoms, 36 k-points, bands at 1 k-point): 31 s on 16 vCPUs (Intel Xeon).", "Our DFT code, r²SCAN single point with band energies (18 atoms, 72 k-points, bands at 4 k-points): 9 s on 4 vCPUs (Intel Xeon).", "Our DFT code, r²SCAN DFPT Γ-point phonons, permittivity and Born charges with their ground state (18 atoms, 50 k-points, 72-point k-mesh for the field's response in a reduced basis): 7.9 min on 16 vCPUs (Intel Xeon).", "pydefect, finite-size charge corrections, 10 runs: 2 to 3 s each on 4 vCPUs, summing to 26 s.", "Its runs, timed or not, include those on the perfect crystal, and any on an element, but not those behind its hull of competing phases."]}}